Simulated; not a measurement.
{"formula": "BaMg2Au", "space_group": "Cmcm", "property": "orbital make-up of the electronic states", "method": {"name": "r²SCAN, with Löwdin's projections of the states", "program": "our DFT code", "known_error": "In our tests on 61 crystals, our DFT code and VASP agreed within 0.05 eV on a centre and 1 point on a share nine times in ten, but another choice of orbitals often changes a share by 10 to 60% of itself, and typically moves a centre by 0.1 eV, or by 0.3 for an early metal's d and 0.7 for a metal's p."}, "notes": ["Our DFT code projects the states on free atoms' orbitals, made orthogonal by Löwdin's method, and our own script averages over energy, so counts and shares are approximate.", "A shell's centre is the mean energy of the middle 80% of its filled states, over all its element's atoms, and its marks are the means around their 10% and 90% points. Its count includes its share of the bonds, so a formally empty shell has one too.", "Energies are from the Fermi level, and states are counted down to −12 eV, or −17 for Ba 5p. A shell may have gaps between its marks, so its centre is a mean and needn't be a level. Weight in a distant band can pull a mark far out, and the centre too.", "Densities of states are of both spins, and are converged to about 5%, except beside narrow peaks and in dips. Those at the Fermi level are averaged over about 0.1 eV, so beside a steep edge they take in its tail.", "The empty d shell of Ba is projected on for the shares, and not for the counts.", "The d shell of Ba is wide enough to take in part of the neighbours' states, so its weight at the Fermi level can be too high.", "These states are calculated without spin–orbit coupling, which would split Au 5d and Ba 5p."], "caution": "Some of these results are doubtful; see the notes after them.", "values": {"filled_shells": {"Ba 5p": {"electrons_per_atom": 6.0, "centre_eV": -14.12, "lower_mark_eV": -14.2, "upper_mark_eV": -14.0}, "Au 5d": {"electrons_per_atom": 9.8, "centre_eV": -4.95, "lower_mark_eV": -5.3, "upper_mark_eV": -4.7}}, "states_at_the_fermi_level_per_eV_per_atom": 0.57, "mean_states_per_eV_per_atom_in_ranges_from_the_fermi_level": {"−1.5 to 0 eV": 0.46, "−0.3 to 0 eV": 0.59, "0 to 0.3 eV": 0.5, "0 to 1.5 eV": 0.55}, "shares_at_the_fermi_level_percent": {"Ba 5d": 39, "Au 5d": 2, "the rest": 59}, "states_at_the_fermi_level_per_eV_per_atom_of_its_element": {"Ba 5d": 0.9, "Au 5d": 0.042}}, "structure": {"cell": {"a": 4.515, "b": 11.964, "c": 8.431}, "sites": [["Ba", "4c", 0, 0.0481, 0.25], ["Mg", "8f", 0, 0.3264, 0.0611], ["Au", "4c", 0, 0.7716, 0.25]], "relaxed_in": "r²SCAN", "starting_structure": "a calculated one from the Open Quantum Materials Database"}, "ground_state": {"method": "r²SCAN", "program": "our DFT code", "energy_above_hull_meV_per_atom": 0, "magnetic_order": "none"}, "notes_on_the_results": {"notes": ["Within 1.5 eV of the Fermi level the density of states, per eV and atom and averaged over about 0.1 eV, is highest (0.79) at +0.65 eV. It stays above half of that from −1.23 to +1.08 eV. Within 1.5 eV of the Fermi level it is lowest (0.32) at the lower end of that range.", "The rest of the states lies in shells that aren't named, such as most elements' outer s, or in no orbital, as between the atoms. At the Fermi level it is so large that the named shells are a poor description. Most metals' empty p shells aren't projected on, so their neighbours' counts and shares take in part of that weight."]}, "run_times": {"this_property": ["Our DFT code, r²SCAN single point with density of states, 2 runs (8 atoms, 405 k-points, 2,048-point k-mesh for the density of states): 29 to 30 s each on 16 vCPUs (AMD EPYC).", "Of these, the runs added for the analysis of the shells (methods run: r²SCAN) used 7.7 vCPU-minutes.", "Of these, the runs added for the analysis of the Fermi level (methods run: r²SCAN) used 8.0 vCPU-minutes.", "A calculation may also rest on runs that weren't added for it."]}}